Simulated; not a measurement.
{"formula": "Sr3PdZn", "space_group": "P2_1/m", "property": "optical response and colour of a metal", "method": {"name": "r²SCAN", "program": "dft", "known_error": "In our tests on 21 metals, its reflectance near 633 nm missed the measured one by 4 percentage points in the median, but by 19 to 28 in copper, TiN and AuAl₂, and in an earlier test by 38 in VN."}, "notes": ["The spectrum is that of independent particles, without local fields or spin–orbit coupling. The free electrons' damping isn't calculated, but taken as 0.1 eV. The transitions between bands are smeared by 0.1 eV, and their lifetimes, which would smooth peaks and dips, are left out.", "A reflectance is a flat surface's at normal incidence, and the colour is that of its mirror reflection in daylight. They and ε are means over polarisations. The film is free-standing and has that mean ε, and the sunlight is AM1.5G. The sphere is far smaller than the wavelength, and a value for a range is a mean over photon energy.", "The lowest plasmon is taken as the first energy at which ε₁ rises through zero with an ε₂ under 2, or under 5 if that zero is sharp. The strongest peak of energy loss can lie far higher."], "values": {"unscreened_plasma_energy_of_free_electrons_eV": 3.16, "least_unscreened_plasma_energy_over_polarisations_eV": 2.75, "polarisation_of_plasmon_and_onset": "in the direction in which the crystal conducts best", "lowest_plasmon_eV": 7.24, "interband_onset_eV": null, "reflectance_percent": {"450 nm": 47, "550 nm": 55, "633 nm": 56, "650 nm": 55}, "permittivity_at_633_nm": {"ε1": -5.2, "ε2": 9.9}, "interband_ε2": {"0.5 eV": 53, "0.75 eV": 29, "1 eV": 20, "1.25 eV": 15, "1.5 eV": 12, "2 eV": 9.5, "3 eV": 4.8, "5 eV": 2.2}, "plasmonic_quality_−ε1/ε2_at_633_nm": 0.52, "colour_CIELAB": {"L*": 79, "a*": -1, "b*": 6, "C*": 6}, "sunlight_absorbed_by_an_opaque_piece_percent": 40, "daylight_through_a_10_nm_film_percent": 46, "width_of_hyperbolic_range_eV": 0.0, "absorption_of_a_small_sphere_in_water_um2_per_um3": {"400 to 700 nm": 40, "700 to 1350 nm": 9.6}, "mean_interband_ε2_from_800_to_2500_nm": 23}, "structure": {"cell": {"a": 7.42, "b": 4.305, "c": 11.191, "beta": 102.47}, "sites": [["Sr", "2e", 0.2244, 0.25, 0.0715], ["Sr", "2e", 0.2512, 0.25, 0.4392], ["Sr", "2e", 0.7632, 0.25, 0.239], ["Pd", "2e", 0.9207, 0.25, 0.7728], ["Zn", "2e", 0.5678, 0.25, 0.7213]], "relaxed_in": "r²SCAN", "starting_structure": "a calculated one from the Alexandria database"}, "ground_state": {"method": "r²SCAN", "program": "dft", "energy_above_hull_meV_per_atom": 45, "magnetic_order": "none"}, "notes_on_the_results": {"notes": ["The free electrons' plasma energy is 3.16 eV (3.5 at 4° from a, 3.2 along b and 2.7 nearly perpendicular to the ab plane). The plasmon is given for light polarised in the direction in which the crystal conducts best. With the transitions between bands, the lowest plasmon lies at 7.24 eV, where that polarisation's ε₁ rises through zero and ε₂, with the free electrons' part, is 1.1.", "For light polarised in the direction in which the crystal conducts best, the ε₂ of the transitions between bands is already over 1 at 0.3 eV, the lowest energy that is looked at, so no onset is given. A clear window, in which it stays under 1 just above the plasmon, is looked for only where the plasmon lies under 5 eV.", "At 633 nm, depending on the polarisation, the reflectance runs from 51 to 60%, a contrast of 9 points.", "Between 0.5 and 5 eV, a small sphere of it in water absorbs with its most prominent peak at 4.84 eV, where its cross-section for each volume is 96 μm² per μm³ and ε is −1.5 + 2.2i for the polarisation that absorbs most. The sphere's plasmon needs ε₁ near −3.5 and a small ε₂.", "From 5.79 eV to 6.44 eV, ε₁ is negative for one polarisation and positive for another, and that is the widest of several such stretches. But to count as hyperbolic it has to be larger in size than ε₂ in both, and no such range is 0.05 eV wide. Within that stretch it comes nearest at 5.98 eV, where ε is −0.19 + 1.5i at 4° from a and 0.24 + 1.9i nearly perpendicular to the ab plane."]}, "run_times": {"this_property": ["r²SCAN single point with independent-particle optics (10 atoms, 168 k-points, 84-point k-mesh for the optics, 195 bands, k·p interpolation between the k-points): 40 s on 16 vCPUs (AMD EPYC)."]}}